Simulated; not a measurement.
{"formula": "BaFeCd2H8", "space_group": "P-3m1", "property": "refractive index and optical absorption", "method": {"name": "r²SCAN by independent particles, moved to HSE06's gap, without excitons, local fields, phonons or spin–orbit coupling", "program": "dft"}, "notes": ["The onsets share the error of HSE06's gap. In our tests on eight compounds of Cr, Fe, Co or Ni without moments, HSE06's gap was always wider than the measured one, by 0.5 to 2.3 eV, about as much as it lay above plain r²SCAN's.", "The remaining notes are on the crystal's structure and ground state.", "The gap in r²SCAN is typically 20 to 30% too narrow, by our tests.", "r²SCAN puts the magnetic metals Cr, Fe and Co too low in energy beside many of their compounds, so this crystal's energy above the hull may be too high."], "caution": "Some of these results are doubtful; see the notes after them.", "values": {"refractive_index_at_long_wavelengths": 2.17, "electronic_permittivity": 4.72, "refractive_index_at_589_nm": 2.25, "refractive_index_at_589_nm_by_polarisation": {"across c": 2.25, "along c": 2.26}, "birefringence_at_long_wavelengths": 0.002, "birefringence_at_589_nm": 0.008, "abbe_number": 20, "onset_of_direct_absorption_at_1_per_μm_eV": 3.35, "onset_above_band_gap_eV": 0.26, "onset_of_direct_absorption_at_10_per_μm_eV": 4.41, "direct_absorption_at_589_nm_per_μm": 0, "efficiency_of_an_ideal_solar_cell_0.5_μm_thick_by_direct_absorption_percent": 1.9}, "structure": {"cell": {"a": 4.698, "c": 6.891}, "sites": [["Ba", "1a", 0, 0, 0], ["Fe", "1b", 0, 0, 0.5], ["Cd", "2d", "1/3", "2/3", 0.3716], ["H", "2d", "1/3", "2/3", 0.094], ["H", "6i", 0.1504, 0.8496, 0.6421]], "relaxed_in": "r²SCAN", "starting_structure": "a calculated one from the Alexandria database"}, "ground_state": {"method": "r²SCAN", "program": "dft", "energy_above_hull_meV_per_atom": 38, "magnetic_order": "none"}, "notes_on_the_results": {"notes": ["The shift to HSE06's gap, of 1.30 eV, is probably set by d or f levels. It would then be false for the other transitions, and this spectrum far from the real one.", "Every transition is moved up by 1.30 eV, which makes the least direct gap 3.11 eV, as in HSE06. That is also its band gap, to within 0.02 eV.", "The transition across r²SCAN's least direct gap, at M, is forbidden or nearly so: its Kane energy 2|p|²/m is under 0.01 eV. No transition at that point up to 3.0 eV higher has a mean Kane energy of 1 eV.", "Some polarisation reaches 1 per μm at 3.28 eV, and at 3.41 eV all of them do, a spread of 0.13 eV. By axis, it is first reached at 3.41 eV across c and 3.28 eV along c.", "Up to 10 eV, the mean ε₂, smoothed by 0.1 eV, has a peak of 7.8 at 6.4 eV.", "Sunlight (AM1.5G) offers 1.4 mA/cm² above the band gap of 3.09 eV, of which a film 500 nm thick on a mirror, with no reflection at its front, absorbs 0.8. With only the radiative loss of a perfect absorber with that gap, a film's efficiency would be 1.9%.", "If this gap lies between the filled and the empty d levels of Fe, HSE06 may overstate it, since in pyrite it sets such levels over 1 eV farther apart than GW does (Zhang and Jiang, 2021, Front. Chem. 9, 747972). The onsets would then be too high, and the index too low."], "on_the_method": {"known_error": "In our test on pyrite, in which so large a shift was set by d levels, this method put the edge of absorption over 1 eV too high."}}, "run_times": {"this_property": ["HSE06 single point with band energies (12 atoms, 100 k-points, bands at 4 k-points): 25 s on 16 vCPUs (Intel Xeon).", "r²SCAN single point with independent-particle optics (12 atoms, 144 k-points, 79 bands, k·p interpolation between the k-points): 49 s on 4 vCPUs (Intel Xeon).", "r²SCAN single point with independent-particle optics (12 atoms, 144 k-points, 1 k-point for the optics, 27 empty bands): 16 s on 4 vCPUs (Intel Xeon).", "Together these used 11 vCPU-minutes."]}}